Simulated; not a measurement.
{"formula": "Y2Te3", "space_group": "R-3m", "property": "band gap", "method": {"name": "HSE06, without phonons or spin–orbit coupling, but for the values that name the coupling", "program": "dft", "known_error": "In our tests on 150 semiconductors to which it gave 1 to 4 eV, HSE06 missed the measured gap by 0.3 eV on average, and was up to about 1 eV too narrow in ionic ones."}, "notes": ["HSE06's band edges were sought on its k-mesh, at points where the ground state's bands lie at or near their edges, and where its own levels pointed to a narrower gap. So a place that symmetry doesn't fix is usually taken from those bands, and is only rough.", "The change that spin–orbit coupling makes to the gap is from HSE06 made self-consistent with it.", "In our tests on 16 gaps under 4 eV, HSE06 with the coupling was 0.2 eV narrower than measured on average, and it can be 1 eV narrower in an ionic crystal.", "Coordinates of k are in the reciprocal axes of the conventional cell."], "caution": "The crystal's structure or ground state is in some doubt; see the notes after the results.", "values": {"band_gap_eV": 1.51, "gap_type": "indirect", "valence_top_at": "near k = (0.03, 0.03, 0)", "conduction_bottom_at": "zone-boundary point k = (0.5, 0, 0.5)", "least_direct_gap_eV": 2.28, "least_direct_gap_at": "zone-boundary point k = (0.5, 0, 0.5)", "band_gap_with_spin_orbit_eV": 1.27, "least_direct_gap_with_spin_orbit_eV": 2.1}, "structure": {"cell": {"a": 4.365, "c": 31.413}, "sites": [["Y", "6c", 0, 0, 0.3969], ["Te", "3a", 0, 0, 0], ["Te", "6c", 0, 0, 0.2196]], "relaxed_in": "r²SCAN+rVV10", "starting_structure": "a calculated one from the Alexandria database"}, "ground_state": {"method": "r²SCAN+rVV10", "program": "dft", "energy_above_hull_meV_per_atom": 74, "band_gap_eV": 1.22, "band_gap_with_spin_orbit_eV": 1.01, "magnetic_order": "none"}, "notes_on_the_results": {"notes": ["The remaining notes are on the crystal's structure and ground state.", "The crystal lies 74 meV per atom above another structure of this formula, one from the Materials Project in space group Fddd."]}, "run_times": {"this_property": ["HSE06 single point with band energies, 2 runs (5 atoms): 13 s (25 k-points, bands at 2 k-points) and 36 s (100 k-points, bands at 4 k-points) on 16 vCPUs (Intel Xeon).", "HSE06+SOC single point with band energies (5 atoms, 25 k-points, bands at 2 k-points): 65 s on 16 vCPUs (Intel Xeon).", "Together these used 30 vCPU-minutes."]}}